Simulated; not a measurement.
{"formula": "MgFe11O18", "space_group": "P1", "property": "magnetic ground state among collinear orders", "method": {"name": "r²SCAN+U (U = 2.5 eV on Fe)", "program": "dft", "known_error": "On oxides and halides with a U in our tests, it told rightly whether a magnet has a net moment or is an antiferromagnet in 158 of 184, missed measured ordered moments by 0.3 μB on average, and gave an order to 10 of 11 that really have none. Its competing phases and elements may have used any of our builds. Put on one zero, their energies agreed within 0.13 meV per atom in nine of ten, but about one magnetic run in fifty ended in another state."}, "notes": ["The moments are spins alone, and a site's is that within a sphere whose radius is about 0.4 of its atom's shortest bond.", "A label such as Fe1 counts that element's sites, in the structure's order.", "In our tests on oxides, the gap in r²SCAN with a U missed measured ones by 0.5 eV on average, and was about as often too wide as too narrow."], "caution": "Some of these results are doubtful; see the notes after them.", "values": {"magnetic_order": "ferrimagnetic", "kind_of_order_is_decided_in_this_method": true, "net_moment_μB_per_formula_unit": 4.0, "magnetisation_T": 0.15, "site_moments_μB": {"Fe1": 3.86, "Fe2": -3.86, "Fe3": 3.89, "Fe4": -3.88, "Fe5": -3.87, "Fe6": 3.81, "Fe7": -3.87, "Fe8": 3.88, "Fe9": -3.89, "Fe10": 3.87, "Fe11": 3.54, "O1": 0.12, "O4": -0.04, "O8": 0.11, "O11": 0.04, "O13": -0.08, "O15": -0.04, "O16": 0.06}, "list_of_orders": [{"order": "the ground state's order (spins opposed in all of the Fe11–Fe5 pairs at 2.86 Å, all of the Fe2–Fe8 pairs at 2.86 Å, all of the Fe10–Fe4 pairs at 2.89 Å, none of the Fe6–Fe8 pairs at 2.97 Å, none of the Fe3–Fe6 pairs at 3.00 Å, all of the Fe5–Fe6 pairs at 3.68 Å, all of the Fe6–Fe9 pairs at 3.68 Å and all of the Fe10–Fe9 pairs at 3.69 Å)", "energy_meV_per_magnetic_atom": -201}, {"order": "spins opposed in all of the Fe11–Fe5 pairs at 2.86 Å, all of the Fe2–Fe8 pairs at 2.86 Å, all of the Fe10–Fe4 pairs at 2.89 Å, all of the Fe6–Fe8 pairs at 2.97 Å, all of the Fe3–Fe6 pairs at 3.00 Å, none of the Fe5–Fe6 pairs at 3.68 Å, none of the Fe6–Fe9 pairs at 3.68 Å and all of the Fe10–Fe9 pairs at 3.69 Å", "energy_meV_per_magnetic_atom": -178}, {"order": "spins opposed in none of the Fe11–Fe5 pairs at 2.86 Å, all of the Fe2–Fe8 pairs at 2.86 Å, all of the Fe10–Fe4 pairs at 2.89 Å, none of the Fe6–Fe8 pairs at 2.97 Å, none of the Fe3–Fe6 pairs at 3.00 Å, none of the Fe5–Fe6 pairs at 3.68 Å, all of the Fe6–Fe9 pairs at 3.68 Å and all of the Fe10–Fe9 pairs at 3.69 Å", "energy_meV_per_magnetic_atom": -168}, {"order": "parallel spins", "energy_meV_per_magnetic_atom": 0}]}, "structure": {"cell": {"a": 5.435, "b": 7.393, "c": 8.757, "alpha": 113.16, "beta": 105.23, "gamma": 95.92}, "sites": [["Mg", "1a", -0.0006, -0.0001, 0.0012], ["Fe", "1a", 0.2483, 0.8765, 0.3358], ["Fe", "1a", 0.2423, 0.3733, 0.3299], ["Fe", "1a", 0.3247, 0.832, 0.6662], ["Fe", "1a", 0.3252, 0.3314, 0.6641], ["Fe", "1a", 0.5708, 0.7136, 0.9989], ["Fe", "1a", 0.5758, 0.2027, 0.0005], ["Fe", "1a", 0.6652, 0.6664, 0.3336], ["Fe", "1a", 0.6672, 0.1693, 0.3342], ["Fe", "1a", 0.9099, 0.0433, 0.6693], ["Fe", "1a", 0.9057, 0.5467, 0.6672], ["Fe", "1a", 0.9884, 0.5062, 0.0021], ["O", "1a", 0.0141, 0.837, 0.7608], ["O", "1a", 0.0173, 0.8365, 0.4604], ["O", "1a", 0.2213, 0.5384, 0.5652], ["O", "1a", 0.212, 0.5423, 0.8744], ["O", "1a", 0.2511, 0.5669, 0.23], ["O", "1a", 0.3228, 0.1439, 0.7698], ["O", "1a", 0.3514, 0.1685, 0.4352], ["O", "1a", 0.3637, 0.1756, 0.1358], ["O", "1a", 0.5525, 0.8744, 0.5366], ["O", "1a", 0.5569, 0.8735, 0.2317], ["O", "1a", 0.5794, 0.9032, 0.8973], ["O", "1a", 0.6582, 0.4783, 0.4372], ["O", "1a", 0.6859, 0.4986, 0.0988], ["O", "1a", 0.6767, 0.508, 0.796], ["O", "1a", 0.889, 0.2226, 0.9017], ["O", "1a", 0.8926, 0.2054, 0.2057], ["O", "1a", 0.9152, 0.2358, 0.5668], ["O", "1a", 0.9877, 0.7921, 0.1021]], "relaxed_in": "r²SCAN+U (U = 2.5 eV on Fe)", "starting_structure": "a calculated one from the Alexandria database"}, "ground_state": {"method": "r²SCAN+U", "program": "dft", "energy_above_hull_meV_per_atom": 27}, "notes_on_the_results": {"notes": ["By their coarse meshes of k-points, the list's energies can be several meV off.", "Spins are opposed in all of the Fe11–Fe5 pairs at 2.87 Å and in all of the Fe3–Fe9 pairs at 2.87 Å.", "This is the lowest state found from 49 collinear starts. The list's distances and energies, per Fe, are from rougher runs with fewer k-points, on the structure relaxed from parallel spins. With the two compared states relaxed and with the full k-points, this state lies 216 meV per Fe below parallel spins. The list leaves out further states, from −167 up.", "The electrons with a U may settle in several states, and this is the lowest that a search found in this cell."]}}